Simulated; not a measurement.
{"subject": "A step of wet etching: the Si–O bond of Si(OH)₃–OSiH₃, attacked in water by H₂SO₄, with 3 further water molecules", "context": "The cluster is a free molecule that stands for one site of SiO₂, with no lattice to hold it. The etchant is met in hot sulfuric acid. Clusters and etchants are crossed systematically, so this needn't be a workable etch, and one step's rate isn't a film's etch rate.", "cluster_smiles": "O[Si:1](O)(O)[O:2][SiH3]", "etchant_smiles": "[OH:3]S(O)(=O)=O", "numbered_atoms": "1 is the centre, 2 leaves it, and 3 or an atom like it attacks. Protons on N, O, S and halogens are free to move, so the names are of the starting forms.", "total_charge": 0, "method": {"search": "A learned potential (OrbMol-v2), with a correction for the solvent that we fitted to DFT, searched at random for the complexes, intermediates and saddles, with protons passing directly or by way of the other molecules. It kept only paths on which the named etchant breaks the named bond, though a water may bind the centre too, and which leave the cluster's other bonds whole. So an attack by another of the molecules, on another bond or on a capping group may be faster. Most of that search ran on a quicker network that we taught to copy the potential, which then refined the lowest. All structures are closed shells, so no path by way of radicals, or of the solid's own electrons and holes, was searched.", "structures_and_vibrations": "B3LYP-D4 in PySCF, in a C-PCM continuum of water with SMD's radii (but at least 2 Å for metals), then converged the lowest candidates, followed each saddle downhill to both its ends by relaxations in short steps, and gave the vibrations, by differences of its forces. Its basis is def2-SVP on H to F, and def2-TZVP on heavier atoms without the main groups' f functions, with diffuse functions on N, chalcogens and halogens. Every structure, vibration and energy here is from DFT or beyond. ", "energies": "Final energies are single points by PySCF, in the def2-TZVPD basis with density fitting, in SMD's continuum of water at 25 °C, with SMD18's radii for Br and I and at least 2 Å for each metal. Elements past Kr have def2's scalar-relativistic core potentials, and there is no other relativity, no spin–orbit coupling and no counterpoise correction. The second continuum is C-PCM, with 1.2 times the van der Waals radii (1.32 Å for H, and at least 2.4 Å for metals) and no surface tensions. The values in a vacuum are on the same structures. There most ions with two or more negative charges don't bind their last electrons, which only the basis holds in. CCSD(T) is a composite estimate of its basis limit in a vacuum, with ωB97M-V's solvation energy added: Hartree–Fock in quadruple zeta, MP2's correlation extrapolated from triple and quadruple zeta (both by PySCF), and Psi4's DLPNO-CCSD(T) less its local MP2 in triple zeta, with its normal cut-offs, but for a tight one on pairs and looser ones on triples. The bases are jun-cc-pV(n+d)Z for H, B to F and Al to Cl, cc-pwCVnZ for the d block, and aug-cc-pwCVnZ less its highest diffuse shell for the heavier p block, with core potentials from Cu on. The d block's outer cores and the heavier p block's d shells are correlated, and other cores are frozen. On 14 small reactions of ours, the local approximation was 0.014 eV (0.6% of their mean size) from canonical CCSD(T) on average, and at most 0.04 eV (3%), and bound every complex a little too weakly.", "charges_and_bond_orders": "Charges, Wiberg's bond orders (both in intrinsic atomic orbitals) and frontier levels are ωB97M-V's in SMD. Atoms are numbered by their lines in that point's own structure, and angles are in degrees.", "free_energies": "A free energy adds to each method's energy the zero-point and thermal terms of a rigid rotor and harmonic oscillator, with Grimme's free-rotor entropy for soft modes, at 1 mol/L. Each state is the lowest arrangement that was found for it, with no symmetry number or entropy of conformers, so values are for one bond. Changes of conformer and of hydrogen bonds, the moves of protons away from an intermediate's centre or within the reactants' and products' complexes, and a metal's uptake of water are all taken to be fast.", "barriers_and_rates": "The barrier is the largest rise in free energy along the path, from the separate reactants, their complex, or any intermediate that is reached before that rise's top. B3LYP-D4, with estimated thermal terms, judges which minima off the path are so reached. But where such a minimum seemed deep enough to raise the barrier, and its way in lay within about 30 kJ/mol of that top, ωB97M-V at 25 °C settles it for all methods. Every method's barrier is along the path that is lowest by ωB97M-V, which needn't be its own lowest. Rates are Eyring's, with no tunnelling or recrossing. The continuum is that of pure water at 25 °C at every temperature, which is a rough stand-in for a hot or concentrated bath, and its own entropy is counted in the energy. Bringing molecules together costs a gas's entropy here, so a barrier from the separate reactants probably grows too fast with temperature, by roughly 15 kJ/mol in 100 K, and these rates give no reliable activation energy."}, "known_errors": "These calculations missed their check against measurements, in every method. On 31 measured rates of molecules in water, ωB97M-V's barriers are 13 kJ/mol (17%) off on average, which is over a hundredfold in rate. It orders 49 of 53 clearly different pairs of molecules' rates rightly, but its differences are about as far off as the measured ones are large. Against 19 etch rates of Si, Ge and their compounds, each taken as one site's barrier, it's 27 kJ/mol (30%) off, and orders only 16 of 21 clear pairs rightly, so it doesn't predict selectivities. Its 22 activation energies are 30 kJ/mol (51%) too low on average. No molecule tested an oxidation, fluoride's attack on Si, or any bond of Si or Ge but Si–O, and nothing tested HfO₂, ZrO₂, a low-k film or any III–V compound but AlN. For Si–O bonds, ωB97M-V's barriers are 13 kJ/mol (19%) too high on average for four methylsiloxanes with H₃O⁺ and OH⁻, but 30 (30%) too low against six etch rates of silica. In our own tests, three new searches in place of the one, with an earlier and less thorough way of following them up, moved 102 barriers by 4 kJ/mol (6%) on average, 13 of them by over 10, and by at most 26. Converging and vibrating the structures again in a triple-zeta basis on every atom moved 21 smaller cases' barriers by 1.2 kJ/mol (1.4%) on average, and by at most 4. The forces leave out the grid's response. Adding it, on a finer grid, moved 34 structures' free energies by 0.3 kJ/mol on average (0.4% of a typical barrier), and by at most 3.", "separate_reactants": {"about": "The zero of every level is the cluster alone at 1 mol/L, and the etchant together with its waters at 1 mol/L, each in the continuum. That leaves out the coming together of HSO₄⁻ and H₃O⁺ from a dilute bath, whose free energy is +21 kJ/mol by ωB97M-V at 1 mol/L, from three waters round each.", "cluster": {"centre": "Si2", "centre's_charge": 1.97, "centre's_neighbours": [{"atoms": "Si2–O5", "group": "O(Si), which leaves", "length_ang": 1.618, "bond_order": 0.72, "charge": -1.03, "hydrogen_bonds_accepted": 0}, {"atoms": "Si2–O1", "group": "OH", "length_ang": 1.633, "bond_order": 0.75, "charge": -0.91, "hydrogen_bonds_accepted": 0, "angle_from_the_leaving_atom": 112}, {"atoms": "Si2–O3", "group": "OH", "length_ang": 1.638, "bond_order": 0.75, "charge": -0.92, "hydrogen_bonds_accepted": 0, "angle_from_the_leaving_atom": 105}, {"atoms": "Si2–O4", "group": "OH", "length_ang": 1.633, "bond_order": 0.75, "charge": -0.91, "hydrogen_bonds_accepted": 0, "angle_from_the_leaving_atom": 112}], "highest_filled_eV": -11.136, "lowest_empty_eV": 0.59}, "etchant_with_its_waters": {"molecules": "HSO₄⁻ + H₃O⁺ + 2 H₂O", "highest_filled_eV": -10.471, "imaginary_modes_counted_as_real_per_cm": ["7i"]}}, "mechanism": "associative: the centre takes a new group, and the bond breaks afterwards", "lowest_path_found": [{"point": "the reactants' complex", "molecules": "Si₂H₆O₄ + HSO₄⁻ + H₃O⁺ + 2 H₂O", "free_energy_at_25_C_kJ_per_mol": {"ωB97M-V": 13.4, "PBE0-D3(BJ)": 7.2, "r²SCAN-D4": 9.0, "LC-ωPBE-D3(BJ)": 12.9, "ωB97M-V in C-PCM": 7.5}, "energy_without_thermal_terms_by_ωB97M-V_kJ_per_mol": -53.9, "centre": "Si2", "centre's_charge": 1.95, "centre's_neighbours": [{"atoms": "Si2–O5", "group": "O(Si), which leaves", "length_ang": 1.616, "bond_order": 0.74, "charge": -1.02, "hydrogen_bonds_accepted": 0}, {"atoms": "Si2–O1", "group": "OH", "length_ang": 1.644, "bond_order": 0.72, "charge": -0.89, "hydrogen_bonds_accepted": 1, "angle_from_the_leaving_atom": 105}, {"atoms": "Si2–O3", "group": "OH", "length_ang": 1.637, "bond_order": 0.73, "charge": -0.9, "hydrogen_bonds_accepted": 1, "angle_from_the_leaving_atom": 111}, {"atoms": "Si2–O4", "group": "OH", "length_ang": 1.627, "bond_order": 0.78, "charge": -0.9, "hydrogen_bonds_accepted": 0, "angle_from_the_leaving_atom": 113}]}, {"point": "saddle 1", "what": "Between the two ends of its descents, Si2–O11 forms, H22 moves from O9 to O14 and H26 moves from O13 to O5.", "unstable_mode_per_cm": "460i", "that_mode_mostly_changes": ["O13–H26", "O5–H26"], "free_energy_at_25_C_kJ_per_mol": {"ωB97M-V": 59.5, "PBE0-D3(BJ)": 59.3, "r²SCAN-D4": 53.1, "LC-ωPBE-D3(BJ)": 59.8, "ωB97M-V in C-PCM": 49.0}, "energy_without_thermal_terms_by_ωB97M-V_kJ_per_mol": -3.6, "note": "By ωB97M-V, with the thermal terms, it lies under a neighbouring minimum, and so is no barrier from that side.", "centre": "Si2", "centre's_charge": 1.87, "centre's_neighbours": [{"atoms": "Si2–O5", "group": "OH(Si), which leaves", "length_ang": 1.796, "bond_order": 0.47, "charge": -0.89, "hydrogen_bonds_accepted": 0}, {"atoms": "Si2–O1", "group": "OH", "length_ang": 1.664, "bond_order": 0.7, "charge": -0.89, "hydrogen_bonds_accepted": 1, "angle_from_the_leaving_atom": 91}, {"atoms": "Si2–O3", "group": "OH", "length_ang": 1.652, "bond_order": 0.74, "charge": -0.91, "hydrogen_bonds_accepted": 0, "angle_from_the_leaving_atom": 90}, {"atoms": "Si2–O4", "group": "OH", "length_ang": 1.649, "bond_order": 0.73, "charge": -0.9, "hydrogen_bonds_accepted": 0, "angle_from_the_leaving_atom": 89}, {"atoms": "Si2–O11", "group": "O(S)", "length_ang": 1.934, "bond_order": 0.41, "charge": -0.94, "hydrogen_bonds_accepted": 0, "angle_from_the_leaving_atom": 176}], "other_changing_bonds": [{"atoms": "O5–H26", "length_ang": 1.174, "bond_order": 0.44}, {"atoms": "O9–H22", "length_ang": 1.078, "bond_order": 0.57}, {"atoms": "O13–H26", "length_ang": 1.247, "bond_order": 0.38}, {"atoms": "O14–H22", "length_ang": 1.401, "bond_order": 0.26}]}, {"point": "intermediate 1", "what": "an adduct", "molecules": "Si₂H₇SO₈⁻ + H₃O⁺ + 2 H₂O", "free_energy_at_25_C_kJ_per_mol": {"ωB97M-V": 61.2, "PBE0-D3(BJ)": 64.1, "r²SCAN-D4": 61.3, "LC-ωPBE-D3(BJ)": 62.6, "ωB97M-V in C-PCM": 61.5}, "energy_without_thermal_terms_by_ωB97M-V_kJ_per_mol": -18.2, "centre": "Si2", "centre's_charge": 1.87, "centre's_neighbours": [{"atoms": "Si2–O5", "group": "OH(Si), which leaves", "length_ang": 1.905, "bond_order": 0.37, "charge": -0.82, "hydrogen_bonds_accepted": 0}, {"atoms": "Si2–O1", "group": "OH", "length_ang": 1.651, "bond_order": 0.74, "charge": -0.92, "hydrogen_bonds_accepted": 0, "angle_from_the_leaving_atom": 86}, {"atoms": "Si2–O3", "group": "OH", "length_ang": 1.678, "bond_order": 0.67, "charge": -0.87, "hydrogen_bonds_accepted": 1, "angle_from_the_leaving_atom": 87}, {"atoms": "Si2–O4", "group": "OH", "length_ang": 1.649, "bond_order": 0.73, "charge": -0.89, "hydrogen_bonds_accepted": 0, "angle_from_the_leaving_atom": 84}, {"atoms": "Si2–O11", "group": "O(S)", "length_ang": 1.794, "bond_order": 0.53, "charge": -0.96, "hydrogen_bonds_accepted": 0, "angle_from_the_leaving_atom": 176}]}, {"point": "saddle 2", "what": "Between the two ends of its descents, Si2–O5 breaks.", "unstable_mode_per_cm": "115i", "that_mode_mostly_changes": ["Si2–O5"], "free_energy_at_25_C_kJ_per_mol": {"ωB97M-V": 65.8, "PBE0-D3(BJ)": 69.2, "r²SCAN-D4": 66.5, "LC-ωPBE-D3(BJ)": 69.9, "ωB97M-V in C-PCM": 65.0}, "energy_without_thermal_terms_by_ωB97M-V_kJ_per_mol": -4.6, "centre": "Si2", "centre's_charge": 1.91, "centre's_neighbours": [{"atoms": "Si2–O5", "group": "OH(Si), which leaves", "length_ang": 2.323, "bond_order": 0.18, "charge": -0.86, "hydrogen_bonds_accepted": 0}, {"atoms": "Si2–O1", "group": "OH", "length_ang": 1.632, "bond_order": 0.77, "charge": -0.9, "hydrogen_bonds_accepted": 0, "angle_from_the_leaving_atom": 82}, {"atoms": "Si2–O3", "group": "OH", "length_ang": 1.658, "bond_order": 0.7, "charge": -0.87, "hydrogen_bonds_accepted": 1, "angle_from_the_leaving_atom": 81}, {"atoms": "Si2–O4", "group": "OH", "length_ang": 1.634, "bond_order": 0.75, "charge": -0.89, "hydrogen_bonds_accepted": 0, "angle_from_the_leaving_atom": 78}, {"atoms": "Si2–O11", "group": "O(S)", "length_ang": 1.71, "bond_order": 0.61, "charge": -0.95, "hydrogen_bonds_accepted": 0, "angle_from_the_leaving_atom": 178}]}, {"point": "the products' complex", "molecules": "SiH₃SO₇⁻ + SiH₄O + H₃O⁺ + 2 H₂O", "free_energy_at_25_C_kJ_per_mol": {"ωB97M-V": 37.7, "PBE0-D3(BJ)": 32.9, "r²SCAN-D4": 33.1, "LC-ωPBE-D3(BJ)": 38.5, "ωB97M-V in C-PCM": 32.5}, "energy_without_thermal_terms_by_ωB97M-V_kJ_per_mol": -29.6, "centre": "Si2", "centre's_charge": 1.96, "centre's_neighbours": [{"atoms": "Si2–O5", "group": "OH(Si), which leaves", "length_ang": 4.812, "bond_order": 0, "charge": -0.9, "hydrogen_bonds_accepted": 1}, {"atoms": "Si2–O1", "group": "OH", "length_ang": 1.635, "bond_order": 0.72, "charge": -0.89, "hydrogen_bonds_accepted": 1}, {"atoms": "Si2–O3", "group": "OH", "length_ang": 1.623, "bond_order": 0.78, "charge": -0.91, "hydrogen_bonds_accepted": 0}, {"atoms": "Si2–O4", "group": "OH", "length_ang": 1.606, "bond_order": 0.81, "charge": -0.93, "hydrogen_bonds_accepted": 0}, {"atoms": "Si2–O10", "group": "O(S)", "length_ang": 1.669, "bond_order": 0.64, "charge": -0.96, "hydrogen_bonds_accepted": 0}]}], "barrier": {"at_25_C_kJ_per_mol": {"ωB97M-V": 65.8, "PBE0-D3(BJ)": 69.2, "r²SCAN-D4": 66.5, "LC-ωPBE-D3(BJ)": 69.9, "ωB97M-V in C-PCM": 65.0}, "range_over_the_methods_kJ_per_mol": 4.9, "that_range_as_percent_of_ωB97M-V's_barrier": 7, "by_ωB97M-V_it_runs": "from the separate reactants to saddle 2", "its_parts_by_ωB97M-V_kJ_per_mol": {"energy_in_a_vacuum": -22.7, "the_continuum": 18.1, "zero_point_energy": 11.6, "thermal_enthalpy": -2.0, "minus_T_times_entropy": 60.8}, "the_same_rise_by_the_structures'_B3LYP-D4_kJ_per_mol": 66.0}, "rates": [{"celsius": 25, "barrier_by_ωB97M-V_kJ_per_mol": 65.8, "log10_of_the_rate_per_second_with_1_mol_per_L_of_etchant_with_its_parts_together": {"ωB97M-V": 1.3, "PBE0-D3(BJ)": 0.7, "r²SCAN-D4": 1.1, "LC-ωPBE-D3(BJ)": 0.5, "ωB97M-V in C-PCM": 1.4}}, {"celsius": 80, "barrier_by_ωB97M-V_kJ_per_mol": 76.9, "log10_of_the_rate_per_second_with_1_mol_per_L_of_etchant_with_its_parts_together": {"ωB97M-V": 1.5, "PBE0-D3(BJ)": 1.0, "r²SCAN-D4": 1.4, "LC-ωPBE-D3(BJ)": 0.9, "ωB97M-V in C-PCM": 1.6}}, {"celsius": 160, "barrier_by_ωB97M-V_kJ_per_mol": 93.0, "log10_of_the_rate_per_second_with_1_mol_per_L_of_etchant_with_its_parts_together": {"ωB97M-V": 1.7, "PBE0-D3(BJ)": 1.3, "r²SCAN-D4": 1.6, "LC-ωPBE-D3(BJ)": 1.2, "ωB97M-V in C-PCM": 1.8}}], "net_reaction": {"about": "That bond's reaction with the neutral reagent, between separate molecules in the continuum with no explicit water, each at 1 mol/L but for water, which is pure. Against eight measured equilibria, ωB97M-V's net reactions are 28 kJ/mol (109%) too favourable for the four in which HF replaces a borate's OH, and 6 (47%) off on average for the rest.", "smiles": "O=S(=O)(O)O + O[Si](O)(O)O[SiH3] >> O=S(=O)(O)O[Si](O)(O)O + O[SiH3]", "free_energy_at_25_C_kJ_per_mol": {"ωB97M-V": 19.1, "PBE0-D3(BJ)": 19.3, "r²SCAN-D4": 19.0, "LC-ωPBE-D3(BJ)": 19.5, "CCSD(T)": 20.1, "ωB97M-V in C-PCM": 19.7}, "energy_without_thermal_terms_by_ωB97M-V_kJ_per_mol": 13.9}, "other_saddles_or_held_points": {"about": "These are the structures' own B3LYP-D4 energies, with no thermal terms, above the reactants' complex. None is on the paths above.", "list": [{"between": ["the reactants' complex", "an adduct"], "is_a_saddle": true, "energy_kJ_per_mol": 56.4, "changing_bonds_ang": ["Si–O 2.21", "O–H 1.11", "O–H 1.34"]}, {"between": ["intermediate 1", "an adduct"], "is_a_saddle": true, "energy_kJ_per_mol": 67.2, "changing_bonds_ang": ["O–H 1.28", "O–H 1.14"]}, {"between": ["the reactants' complex", "an adduct"], "is_a_saddle": true, "energy_kJ_per_mol": 68.2, "changing_bonds_ang": ["Si–O 2.17", "O–H 1.38", "O–H 1.08"]}, {"between": ["an adduct", "an adduct"], "is_a_saddle": true, "energy_kJ_per_mol": 73.3, "changing_bonds_ang": ["O–H 1.21", "O–H 1.21"]}, {"between": ["the products' complex", "an adduct"], "is_a_saddle": true, "energy_kJ_per_mol": 86.1, "changing_bonds_ang": ["Si–O 2.40", "O–H 1.06", "O–H 1.45"]}, {"between": ["the products' complex", "an adduct"], "is_a_saddle": true, "energy_kJ_per_mol": 93.5, "changing_bonds_ang": ["Si–O 2.24", "O–H 1.44", "O–H 1.06"]}]}, "starts_in_the_search": 9539, "series": ["Si–OSiH₃, with OH or F on the centre, in which what changes is the number of F groups on the centre", "Si–OSiH₃, with OH or OSiH₃ on the centre, in which what changes is the number of OSiH₃ groups on the centre", "Si(OH)₂–OSiH₃, with OH or O⁻ on the centre, in which what changes is the number of O⁻ groups on the centre", "Si(OH)₃ bound to another Si through O, in which what changes is the group that leaves", "Si–OSiH₃, with OH or CH₃ on the centre, in which what changes is the number of CH₃ groups on the centre", "Si–OSiH₃, with OH or H on the centre, in which what changes is the number of H groups on the centre", "Si–OSiH₃, with OH or NH₂ on the centre, in which what changes is the number of NH₂ groups on the centre", "Si(OH)₃ bound to SiH₃ through a bridge, in which what changes is the bridge", "Si(OH)₃–OSiH₃ with each etchant"], "structures_ang": {"the separate cluster": ["O -1.291 1.929 0.038", "Si -0.788 0.436 0.470", "O 0.247 0.451 1.739", "O -2.203 -0.311 0.795", "O 0.019 -0.307 -0.720", "Si 1.414 -0.958 -1.309", "H -0.630 2.605 -0.171", "H -0.037 0.858 2.571", "H -2.192 -1.245 1.052", "H 2.207 0.100 -1.977", "H 2.203 -1.549 -0.201", "H 1.050 -2.008 -2.287"], "the reactants' complex": ["O 1.078 -0.652 -0.163", "Si 1.336 0.957 0.059", "O -0.073 1.790 0.088", "O 2.157 1.640 -1.168", "O 2.108 1.074 1.474", "Si 2.472 0.461 2.962", "O -2.484 -1.632 2.885", "S -1.824 -1.051 1.736", "O -2.525 -1.320 0.471", "O -0.438 -1.832 1.658", "O -1.497 0.369 1.888", "O 0.273 -1.593 -2.563", "O -1.660 1.898 -2.125", "O -2.081 -0.585 -1.982", "H 0.151 -1.450 0.938", "H -0.727 1.407 0.724", "H 3.055 1.338 -1.371", "H 2.784 -0.982 2.846", "H 3.648 1.196 3.477", "H 1.317 0.652 3.870", "H -1.958 0.451 -2.048", "H -2.230 -0.829 -1.012", "H 0.826 -0.994 -1.059", "H 0.318 -2.558 -2.672", "H -1.078 2.021 -1.336", "H -2.446 2.445 -1.965", "H -1.206 -1.004 -2.260", "H 0.703 -1.218 -3.349"], "saddle 1": ["O -1.153 -0.491 -0.445", "Si -0.409 0.997 -0.474", "O 1.170 1.076 0.003", "O -1.239 2.326 -0.988", "O -0.937 1.338 1.208", "Si -2.136 2.405 1.725", "O -0.155 -1.603 -2.831", "S 0.725 -0.460 -3.015", "O 2.058 -0.743 -2.272", "O 1.049 -0.104 -4.371", "O 0.135 0.747 -2.313", "O 0.136 -2.167 1.297", "O 0.128 -0.041 2.888", "O 2.089 -2.542 -0.569", "H -1.092 -1.023 -1.262", "H 1.836 0.845 -0.662", "H -1.256 2.496 -1.940", "H -2.269 2.133 3.173", "H -1.714 3.804 1.510", "H -3.407 2.115 1.029", "H -0.482 -1.692 0.688", "H 2.028 -1.520 -1.525", "H 0.222 -0.931 2.439", "H -0.324 -2.973 1.580", "H 1.029 0.275 3.074", "H -0.404 0.696 2.034", "H 2.956 -2.528 -0.132", "H 1.417 -2.432 0.154"], "intermediate 1": ["O 0.131 -1.567 0.049", "Si 0.850 -0.305 0.834", "O 0.087 1.183 0.691", "O 2.388 -0.378 1.426", "O 1.712 0.077 -0.821", "Si 3.312 0.614 -1.053", "O -1.423 -1.123 4.214", "S -1.355 -0.607 2.860", "O -1.746 0.804 2.739", "O -2.078 -1.452 1.885", "O 0.155 -0.674 2.446", "O 0.108 -0.045 -2.901", "O -1.579 1.227 -1.304", "O -3.251 -0.387 -0.344", "H -0.627 -1.939 0.535", "H -0.526 1.377 1.435", "H 2.478 -0.486 2.384", "H 3.559 1.775 -0.180", "H 4.256 -0.489 -0.798", "H 3.347 1.008 -2.479", "H -2.309 0.564 -0.934", "H -4.080 0.044 -0.084", "H -0.123 -0.951 -3.168", "H 0.426 0.397 -3.706", "H -1.072 0.759 -2.031", "H -0.907 1.322 -0.547", "H -2.863 -0.751 0.492", "H 1.127 0.004 -1.641"], "saddle 2": ["O 0.165 -1.709 0.191", "Si 0.765 -0.441 1.027", "O 0.063 1.034 0.742", "O 2.357 -0.444 1.394", "O 1.719 0.037 -1.036", "Si 3.252 0.677 -1.220", "O -1.261 -0.888 4.540", "S -1.326 -0.465 3.157", "O -1.481 0.984 2.980", "O -2.290 -1.225 2.356", "O 0.111 -0.805 2.565", "O -0.116 0.069 -3.046", "O -1.669 1.077 -1.195", "O -3.239 -0.595 -0.147", "H 0.483 -1.834 -0.714", "H -0.490 1.334 1.504", "H 2.587 -0.475 2.335", "H 3.432 1.833 -0.315", "H 4.269 -0.358 -0.939", "H 3.370 1.123 -2.630", "H -2.354 0.384 -0.810", "H -4.132 -0.239 -0.018", "H -0.321 -0.816 -3.392", "H 0.055 0.623 -3.826", "H -1.188 0.670 -1.982", "H -0.962 1.161 -0.473", "H -2.899 -0.795 0.760", "H 1.100 0.082 -1.809"], "the products' complex": ["O 1.290 -0.865 -3.028", "Si -0.181 -0.503 -2.412", "O -1.303 -0.915 -3.511", "O -0.261 1.059 -2.047", "O -1.669 1.626 1.639", "Si -1.572 1.237 3.255", "O -0.442 -1.474 1.345", "S -1.310 -1.600 0.170", "O -1.922 -2.901 0.034", "O -0.293 -1.466 -1.053", "O -2.247 -0.483 0.040", "O 3.167 -0.919 -0.898", "O 0.614 2.057 0.279", "O 1.791 -0.087 1.073", "H 1.410 -1.692 -3.523", "H -2.244 -0.770 -3.329", "H 0.108 1.446 -1.209", "H -2.531 0.153 3.576", "H -0.198 0.812 3.613", "H -1.912 2.465 4.010", "H -1.926 0.893 1.024", "H 1.418 0.820 0.787", "H 2.601 -0.947 -1.701", "H 3.480 -1.829 -0.771", "H -0.215 2.079 0.825", "H 1.019 2.937 0.329", "H 0.984 -0.673 1.205", "H 2.345 -0.461 0.278"]}, "run_times": ["search by a learned potential (OrbMol-v2) plus a model of solvation (28 atoms): 793 s on 32 vCPUs (AMD EPYC).", "convergence of saddles, with the descents to their ends, by B3LYP-D4 in C-PCM water, in PySCF, 8 runs (28 atoms): 311 to 1,019 s each on 16 vCPUs (AMD EPYC, Intel Xeon).", "relaxation of the lowest candidates by B3LYP-D4 in C-PCM water, in PySCF, 3 runs (28 atoms): 444 to 558 s each on 16 vCPUs (AMD EPYC, Intel Xeon).", "vibrations by B3LYP-D4 in C-PCM water, in PySCF, 5 runs (28 atoms): 635 to 917 s each on 32 vCPUs (AMD EPYC).", "def2-TZVPD single points in PySCF, in four functionals in SMD water, and in ωB97M-V also in C-PCM and a vacuum, 8 runs (28 atoms): 572 to 962 s each on 8 vCPUs (AMD EPYC, Intel Xeon).", "search by a learned potential (OrbMol-v2) plus a model of solvation, 3 runs (12 to 16 atoms): 52 to 403 s each on 16 vCPUs (AMD EPYC).", "relaxation of the lowest candidates by B3LYP-D4 in C-PCM water, in PySCF, 5 runs (6 to 16 atoms): 17 to 214 s each on 4 vCPUs (AMD EPYC).", "vibrations by B3LYP-D4 in C-PCM water, in PySCF, 3 runs (6 to 12 atoms): 21 to 177 s each on 4 vCPUs (AMD EPYC).", "vibrations by B3LYP-D4 in C-PCM water, in PySCF, 2 runs (13 to 16 atoms): 125 to 191 s each on 16 vCPUs (AMD EPYC, Intel Xeon).", "search by a learned potential (OrbMol-v2) plus a model of solvation, 2 runs (6 to 7 atoms): 18 to 141 s each on 4 vCPUs (AMD EPYC).", "def2-TZVPD single points in PySCF, in four functionals in SMD water, and in ωB97M-V also in C-PCM and a vacuum, 5 runs (6 to 16 atoms): 39 to 279 s each on 4 vCPUs (AMD EPYC)."]}